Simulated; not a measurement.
{"series": "Core levels after adsorption of HNEtMe on bare silicides and aluminides", "what_changes": "the compound", "about": "These values are gathered from the members' own records, and the series may have further members that aren't given here. A pair of members is compared in the methods that have both. The methods disagree on it if two put it in opposite orders, each by more than any stated margin, and it's otherwise too close to tell if one is within that margin. Signs are counted likewise. A percentage is null where the mean size is within the margin. Agreement between methods doesn't show that they're right.", "quantities": [{"quantity": "N 1s binding energy from the Fermi level, in eV", "methods_and_checks": ["Plane-wave PAW DFT in VASP 6.6.1, as the difference of total energies with and without a core hole, corrected on a surface for the hole's periodic images. Each functional takes the same structure, which r²SCAN+rVV10 in our DFT code relaxed, mostly from a learned potential's proposal. Each element's binding energies are tied to one measured line, so the functionals' agreement on their size shows little, and it's their changes between members that test them. The runs have a frozen core, and on our test molecules r²SCAN's 2p shifts of Al, Si, P and S were on average 6 to 7% larger than all-electron PySCF's, by up to 0.6 eV, and some metals' were off by as large a share or more. A small shift whose initial- and final-state parts nearly cancel can be off by a larger one. A member with unlike atoms of an element gives the sort that its note names. Unless the quantity names an element, that atom can be of another element from one member to the next, as the one that binds comes first. Outside metals each face has its own zero, its vacuum level, so a change of binding energy between faces includes that of their potentials, and spectra wouldn't show it as it stands. Members can differ in their site and coverage, and their own records have the known errors."], "members": [{"member": "bare CoSi₂(111), ending in a Si–Co–Si trilayer", "note": "1s of N in HNEtMe, bonded to H and 2 C, and to Si of the surface; its sort is unchecked against measurements", "r²SCAN": 400.6, "RPBE": 400.64, "PBEsol": 400.68}, {"member": "bare NiSi(010), in the setting Pnma, whose b is the shortest axis", "note": "1s of N in HNEtMe, bonded to H and 2 C, and to Si of the surface; its sort is unchecked against measurements", "r²SCAN": 400.91, "RPBE": 400.9, "PBEsol": 400.92}, {"member": "bare NiAl(110)", "note": "1s of N in HNEtMe, bonded to H and 2 C, and to Al of the surface; its sort is unchecked against measurements", "r²SCAN": 400.18, "RPBE": 400.2, "PBEsol": 400.23}, {"member": "bare RuAl(110)", "note": "1s of N in HNEtMe, bonded to H and 2 C, and to Ru of the surface; its sort is unchecked against measurements", "r²SCAN": 400.03, "RPBE": 400.06, "PBEsol": 400.12}], "agreement": {"margin": 0.1, "all methods": {"on_each_member's_sign": {"agree": 4, "disagree": 0}, "on_each_pair's_order": {"agree": 6, "disagree": 0}}, "RPBE against r²SCAN": {"on_each_member's_sign": {"agree": 4, "disagree": 0}, "on_each_pair's_order": {"agree": 6, "disagree": 0}, "mean_difference": 0.02, "mean_absolute_difference_as_percent_of_the_mean_size": 0.0, "mean_absolute_difference_in_changes_between_members_as_percent_of_their_mean_size": 5.2}, "PBEsol against r²SCAN": {"on_each_member's_sign": {"agree": 4, "disagree": 0}, "on_each_pair's_order": {"agree": 6, "disagree": 0}, "mean_difference": 0.0575, "mean_absolute_difference_as_percent_of_the_mean_size": 0.0, "mean_absolute_difference_in_changes_between_members_as_percent_of_their_mean_size": 8.8}}}, {"quantity": "shift from free HNEtMe's N bonded to H and 2 C, in eV", "methods_and_checks": ["Plane-wave PAW DFT in VASP 6.6.1, as the difference of total energies with and without a core hole, corrected on a surface for the hole's periodic images. Each functional takes the same structure, which r²SCAN+rVV10 in our DFT code relaxed, mostly from a learned potential's proposal. Each element's binding energies are tied to one measured line, so the functionals' agreement on their size shows little, and it's their changes between members that test them. The runs have a frozen core, and on our test molecules r²SCAN's 2p shifts of Al, Si, P and S were on average 6 to 7% larger than all-electron PySCF's, by up to 0.6 eV, and some metals' were off by as large a share or more. A small shift whose initial- and final-state parts nearly cancel can be off by a larger one. A member with unlike atoms of an element gives the sort that its note names. Unless the quantity names an element, that atom can be of another element from one member to the next, as the one that binds comes first. Outside metals each face has its own zero, its vacuum level, so a change of binding energy between faces includes that of their potentials, and spectra wouldn't show it as it stands. Members can differ in their site and coverage, and their own records have the known errors."], "members": [{"member": "bare CoSi₂(111), ending in a Si–Co–Si trilayer", "note": "1s of N in HNEtMe, bonded to H and 2 C, and to Si of the surface; counted from free HNEtMe's N bonded to H and 2 C; its sort is unchecked against measurements", "r²SCAN": 1.25, "RPBE": 1.08, "PBEsol": 1.14}, {"member": "bare NiSi(010), in the setting Pnma, whose b is the shortest axis", "note": "1s of N in HNEtMe, bonded to H and 2 C, and to Si of the surface; counted from free HNEtMe's N bonded to H and 2 C; its sort is unchecked against measurements", "r²SCAN": 0.99, "RPBE": 0.82, "PBEsol": 0.91}, {"member": "bare NiAl(110)", "note": "1s of N in HNEtMe, bonded to H and 2 C, and to Al of the surface; counted from free HNEtMe's N bonded to H and 2 C; its sort is unchecked against measurements", "r²SCAN": 0.37, "RPBE": 0.2, "PBEsol": 0.3}, {"member": "bare RuAl(110)", "note": "1s of N in HNEtMe, bonded to H and 2 C, and to Ru of the surface; counted from free HNEtMe's N bonded to H and 2 C; its sort is unchecked against measurements", "r²SCAN": 0.14, "RPBE": 0.03, "PBEsol": 0.18}], "agreement": {"margin": 0.1, "all methods": {"on_each_member's_sign": {"agree": 3, "disagree": 0, "too_close_to_tell": 1}, "on_each_pair's_order": {"agree": 6, "disagree": 0}}, "RPBE against r²SCAN": {"on_each_member's_sign": {"agree": 3, "disagree": 0, "too_close_to_tell": 1}, "on_each_pair's_order": {"agree": 6, "disagree": 0}, "mean_difference": -0.155, "mean_absolute_difference_as_percent_of_the_mean_size": 22.5, "mean_absolute_difference_in_changes_between_members_as_percent_of_their_mean_size": 4.6}, "PBEsol against r²SCAN": {"on_each_member's_sign": {"agree": 4, "disagree": 0}, "on_each_pair's_order": {"agree": 6, "disagree": 0}, "mean_difference": -0.055, "mean_absolute_difference_as_percent_of_the_mean_size": 10.9, "mean_absolute_difference_in_changes_between_members_as_percent_of_their_mean_size": 11.6}}}, {"quantity": "C 1s binding energy from the Fermi level, in eV", "methods_and_checks": ["Plane-wave PAW DFT in VASP 6.6.1, as the difference of total energies with and without a core hole, corrected on a surface for the hole's periodic images. Each functional takes the same structure, which r²SCAN+rVV10 in our DFT code relaxed, mostly from a learned potential's proposal. Each element's binding energies are tied to one measured line, so the functionals' agreement on their size shows little, and it's their changes between members that test them. The runs have a frozen core, and on our test molecules r²SCAN's 2p shifts of Al, Si, P and S were on average 6 to 7% larger than all-electron PySCF's, by up to 0.6 eV, and some metals' were off by as large a share or more. A small shift whose initial- and final-state parts nearly cancel can be off by a larger one. A member with unlike atoms of an element gives the sort that its note names. Unless the quantity names an element, that atom can be of another element from one member to the next, as the one that binds comes first. Outside metals each face has its own zero, its vacuum level, so a change of binding energy between faces includes that of their potentials, and spectra wouldn't show it as it stands. Members can differ in their site and coverage, and their own records have the known errors."], "members": [{"member": "bare CoSi₂(111), ending in a Si–Co–Si trilayer", "note": "1s of C in HNEtMe, bonded to 2 H, N and C; its sort is unchecked against measurements", "r²SCAN": 286.03, "RPBE": 286.06, "PBEsol": 286.05}, {"member": "bare NiSi(010), in the setting Pnma, whose b is the shortest axis", "note": "1s of C in HNEtMe, bonded to 2 H, N and C; its sort is unchecked against measurements", "r²SCAN": 286.36, "RPBE": 286.34, "PBEsol": 286.3}, {"member": "bare NiAl(110)", "note": "1s of C in HNEtMe, bonded to 2 H, N and C; its own record has a doubt; its sort is unchecked against measurements. With a hole in every cell the work function is under 2 eV, so the species probably draws too many electrons.", "r²SCAN": 286.06, "RPBE": 286.07, "PBEsol": 286.04}, {"member": "bare RuAl(110)", "note": "1s of C in HNEtMe, bonded to 3 H and N; its sort is unchecked against measurements", "r²SCAN": 285.78, "RPBE": 285.75, "PBEsol": 285.7}]}, {"quantity": "shift from free HNEtMe's C bonded to 2 H, N and C, in eV", "methods_and_checks": ["Plane-wave PAW DFT in VASP 6.6.1, as the difference of total energies with and without a core hole, corrected on a surface for the hole's periodic images. Each functional takes the same structure, which r²SCAN+rVV10 in our DFT code relaxed, mostly from a learned potential's proposal. Each element's binding energies are tied to one measured line, so the functionals' agreement on their size shows little, and it's their changes between members that test them. The runs have a frozen core, and on our test molecules r²SCAN's 2p shifts of Al, Si, P and S were on average 6 to 7% larger than all-electron PySCF's, by up to 0.6 eV, and some metals' were off by as large a share or more. A small shift whose initial- and final-state parts nearly cancel can be off by a larger one. A member with unlike atoms of an element gives the sort that its note names. Unless the quantity names an element, that atom can be of another element from one member to the next, as the one that binds comes first. Outside metals each face has its own zero, its vacuum level, so a change of binding energy between faces includes that of their potentials, and spectra wouldn't show it as it stands. Members can differ in their site and coverage, and their own records have the known errors."], "members": [{"member": "bare CoSi₂(111), ending in a Si–Co–Si trilayer", "note": "1s of C in HNEtMe, bonded to 2 H, N and C; counted from free HNEtMe's C bonded to 2 H, N and C; its sort is unchecked against measurements", "r²SCAN": 0.0, "RPBE": -0.14, "PBEsol": -0.11}, {"member": "bare NiSi(010), in the setting Pnma, whose b is the shortest axis", "note": "1s of C in HNEtMe, bonded to 2 H, N and C; counted from free HNEtMe's C bonded to 2 H, N and C; its sort is unchecked against measurements", "r²SCAN": -0.24, "RPBE": -0.39, "PBEsol": -0.34}, {"member": "bare NiAl(110)", "note": "1s of C in HNEtMe, bonded to 2 H, N and C; counted from free HNEtMe's C bonded to 2 H, N and C; its own record has a doubt; its sort is unchecked against measurements. With a hole in every cell the work function is under 2 eV, so the species probably draws too many electrons.", "r²SCAN": -0.43, "RPBE": -0.58, "PBEsol": -0.51}, {"member": "bare RuAl(110)", "note": "1s of C in HNEtMe, bonded to 2 H, N and C; counted from free HNEtMe's C bonded to 2 H, N and C; its sort is unchecked against measurements", "r²SCAN": -0.38, "RPBE": -0.51, "PBEsol": -0.41}], "agreement": {"margin": 0.1, "all methods": {"on_each_member's_sign": {"agree": 3, "disagree": 0, "too_close_to_tell": 1}, "on_each_pair's_order": {"agree": 4, "disagree": 0, "too_close_to_tell": 2}}, "RPBE against r²SCAN": {"on_each_member's_sign": {"agree": 3, "disagree": 0, "too_close_to_tell": 1}, "on_each_pair's_order": {"agree": 5, "disagree": 0, "too_close_to_tell": 1}, "mean_difference": -0.143, "mean_absolute_difference_as_percent_of_the_mean_size": 54.3, "mean_absolute_difference_in_changes_between_members_as_percent_of_their_mean_size": 4.9}, "PBEsol against r²SCAN": {"on_each_member's_sign": {"agree": 3, "disagree": 0, "too_close_to_tell": 1}, "on_each_pair's_order": {"agree": 4, "disagree": 0, "too_close_to_tell": 2}, "mean_difference": -0.08, "mean_absolute_difference_as_percent_of_the_mean_size": 30.5, "mean_absolute_difference_in_changes_between_members_as_percent_of_their_mean_size": 18.2}}}, {"quantity": "shift from free HNEtMe's C bonded to 3 H and N, in eV", "methods_and_checks": ["Plane-wave PAW DFT in VASP 6.6.1, as the difference of total energies with and without a core hole, corrected on a surface for the hole's periodic images. Each functional takes the same structure, which r²SCAN+rVV10 in our DFT code relaxed, mostly from a learned potential's proposal. Each element's binding energies are tied to one measured line, so the functionals' agreement on their size shows little, and it's their changes between members that test them. The runs have a frozen core, and on our test molecules r²SCAN's 2p shifts of Al, Si, P and S were on average 6 to 7% larger than all-electron PySCF's, by up to 0.6 eV, and some metals' were off by as large a share or more. A small shift whose initial- and final-state parts nearly cancel can be off by a larger one. A member with unlike atoms of an element gives the sort that its note names. Unless the quantity names an element, that atom can be of another element from one member to the next, as the one that binds comes first. Outside metals each face has its own zero, its vacuum level, so a change of binding energy between faces includes that of their potentials, and spectra wouldn't show it as it stands. Members can differ in their site and coverage, and their own records have the known errors."], "members": [{"member": "bare CoSi₂(111), ending in a Si–Co–Si trilayer", "note": "1s of C in HNEtMe, bonded to 3 H and N; counted from free HNEtMe's C bonded to 3 H and N; its sort is unchecked against measurements", "r²SCAN": -0.02, "RPBE": -0.18, "PBEsol": -0.15}, {"member": "bare NiSi(010), in the setting Pnma, whose b is the shortest axis", "note": "1s of C in HNEtMe, bonded to 3 H and N; counted from free HNEtMe's C bonded to 3 H and N; its sort is unchecked against measurements", "r²SCAN": -0.16, "RPBE": -0.32, "PBEsol": -0.27}, {"member": "bare NiAl(110)", "note": "1s of C in HNEtMe, bonded to 3 H and N; counted from free HNEtMe's C bonded to 3 H and N; its own record has a doubt; its sort is unchecked against measurements. With a hole in every cell the work function is under 2 eV, so the species probably draws too many electrons.", "r²SCAN": -0.45, "RPBE": -0.62, "PBEsol": -0.55}, {"member": "bare RuAl(110)", "note": "1s of C in HNEtMe, bonded to 3 H and N; counted from free HNEtMe's C bonded to 3 H and N; its sort is unchecked against measurements", "r²SCAN": -0.78, "RPBE": -0.92, "PBEsol": -0.82}], "agreement": {"margin": 0.1, "all methods": {"on_each_member's_sign": {"agree": 3, "disagree": 0, "too_close_to_tell": 1}, "on_each_pair's_order": {"agree": 6, "disagree": 0}}, "RPBE against r²SCAN": {"on_each_member's_sign": {"agree": 3, "disagree": 0, "too_close_to_tell": 1}, "on_each_pair's_order": {"agree": 6, "disagree": 0}, "mean_difference": -0.158, "mean_absolute_difference_as_percent_of_the_mean_size": 44.7, "mean_absolute_difference_in_changes_between_members_as_percent_of_their_mean_size": 3.5}, "PBEsol against r²SCAN": {"on_each_member's_sign": {"agree": 3, "disagree": 0, "too_close_to_tell": 1}, "on_each_pair's_order": {"agree": 6, "disagree": 0}, "mean_difference": -0.095, "mean_absolute_difference_as_percent_of_the_mean_size": 27.0, "mean_absolute_difference_in_changes_between_members_as_percent_of_their_mean_size": 10.9}}}, {"quantity": "shift from free HNEtMe's C bonded to 3 H and C, in eV", "methods_and_checks": ["Plane-wave PAW DFT in VASP 6.6.1, as the difference of total energies with and without a core hole, corrected on a surface for the hole's periodic images. Each functional takes the same structure, which r²SCAN+rVV10 in our DFT code relaxed, mostly from a learned potential's proposal. Each element's binding energies are tied to one measured line, so the functionals' agreement on their size shows little, and it's their changes between members that test them. The runs have a frozen core, and on our test molecules r²SCAN's 2p shifts of Al, Si, P and S were on average 6 to 7% larger than all-electron PySCF's, by up to 0.6 eV, and some metals' were off by as large a share or more. A small shift whose initial- and final-state parts nearly cancel can be off by a larger one. A member with unlike atoms of an element gives the sort that its note names. Unless the quantity names an element, that atom can be of another element from one member to the next, as the one that binds comes first. Outside metals each face has its own zero, its vacuum level, so a change of binding energy between faces includes that of their potentials, and spectra wouldn't show it as it stands. Members can differ in their site and coverage, and their own records have the known errors."], "members": [{"member": "bare CoSi₂(111), ending in a Si–Co–Si trilayer", "note": "1s of C in HNEtMe, bonded to 3 H and C; counted from free HNEtMe's C bonded to 3 H and C; its own record has a doubt; its sort is unchecked against measurements. With a hole in every cell the work function is under 2 eV, so the species probably draws too many electrons.", "r²SCAN": 0.33, "RPBE": 0.24, "PBEsol": 0.26}, {"member": "bare NiSi(010), in the setting Pnma, whose b is the shortest axis", "note": "1s of C in HNEtMe, bonded to 3 H and C; counted from free HNEtMe's C bonded to 3 H and C; its own record has a doubt; its sort is unchecked against measurements. With a hole in every cell the work function is under 2 eV, so the species probably draws too many electrons.", "r²SCAN": -0.01, "RPBE": -0.15, "PBEsol": -0.09}, {"member": "bare NiAl(110)", "note": "1s of C in HNEtMe, bonded to 3 H and C; counted from free HNEtMe's C bonded to 3 H and C; its own record has a doubt; its sort is unchecked against measurements. With a hole in every cell the work function is under 2 eV, so the species probably draws too many electrons.", "r²SCAN": 0.29, "RPBE": 0.04, "PBEsol": 0.15}, {"member": "bare RuAl(110)", "note": "1s of C in HNEtMe, bonded to 3 H and C; counted from free HNEtMe's C bonded to 3 H and C; its sort is unchecked against measurements", "r²SCAN": -0.94, "RPBE": -1.08, "PBEsol": -0.97}], "agreement": {"margin": 0.1, "all methods": {"on_each_member's_sign": {"agree": 2, "disagree": 0, "too_close_to_tell": 2}, "on_each_pair's_order": {"agree": 5, "disagree": 0, "too_close_to_tell": 1}}, "RPBE against r²SCAN": {"on_each_member's_sign": {"agree": 2, "disagree": 0, "too_close_to_tell": 2}, "on_each_pair's_order": {"agree": 5, "disagree": 0, "too_close_to_tell": 1}, "mean_difference": -0.155, "mean_absolute_difference_as_percent_of_the_mean_size": 39.5, "mean_absolute_difference_in_changes_between_members_as_percent_of_their_mean_size": 11.7}, "PBEsol against r²SCAN": {"on_each_member's_sign": {"agree": 3, "disagree": 0, "too_close_to_tell": 1}, "on_each_pair's_order": {"agree": 5, "disagree": 0, "too_close_to_tell": 1}, "mean_difference": -0.08, "mean_absolute_difference_as_percent_of_the_mean_size": 20.4, "mean_absolute_difference_in_changes_between_members_as_percent_of_their_mean_size": 8.3}}}, {"quantity": "shift from the substrate's own line, of a surface atom that the species has changed, in eV", "methods_and_checks": ["Plane-wave PAW DFT in VASP 6.6.1, as the difference of total energies with and without a core hole, corrected on a surface for the hole's periodic images. Each functional takes the same structure, which r²SCAN+rVV10 in our DFT code relaxed, mostly from a learned potential's proposal. Each element's binding energies are tied to one measured line, so the functionals' agreement on their size shows little, and it's their changes between members that test them. The runs have a frozen core, and on our test molecules r²SCAN's 2p shifts of Al, Si, P and S were on average 6 to 7% larger than all-electron PySCF's, by up to 0.6 eV, and some metals' were off by as large a share or more. A small shift whose initial- and final-state parts nearly cancel can be off by a larger one. A member with unlike atoms of an element gives the sort that its note names. Unless the quantity names an element, that atom can be of another element from one member to the next, as the one that binds comes first. Outside metals each face has its own zero, its vacuum level, so a change of binding energy between faces includes that of their potentials, and spectra wouldn't show it as it stands. Members can differ in their site and coverage, and their own records have the known errors."], "members": [{"member": "bare CoSi₂(111), ending in a Si–Co–Si trilayer", "note": "2p3/2 of surface Si bonded to 3 Co and 3 Si, and to N of the species; its sort is unchecked against measurements", "r²SCAN": 0.05, "RPBE": 0.04, "PBEsol": 0.04}, {"member": "bare NiSi(010), in the setting Pnma, whose b is the shortest axis", "note": "2p3/2 of surface Si bonded to 4 Ni and Si, and to N of the species; its sort is unchecked against measurements", "r²SCAN": 0.24, "RPBE": 0.2, "PBEsol": 0.21}, {"member": "bare NiAl(110)", "note": "2p3/2 of surface Al bonded to 6 Ni and 2 Al, and to N of the species; its sort is unchecked against measurements", "r²SCAN": 0.29, "RPBE": 0.29, "PBEsol": 0.29}, {"member": "bare RuAl(110)", "note": "3d5/2 of surface Ru bonded to 6 Al and 4 Ru, and to N of the species; its sort is unchecked against measurements", "r²SCAN": 0.2, "RPBE": 0.17, "PBEsol": 0.2}], "agreement": {"margin": 0.1, "all methods": {"on_each_member's_sign": {"agree": 3, "disagree": 0, "too_close_to_tell": 1}, "on_each_pair's_order": {"agree": 3, "disagree": 0, "too_close_to_tell": 3}}, "RPBE against r²SCAN": {"on_each_member's_sign": {"agree": 3, "disagree": 0, "too_close_to_tell": 1}, "on_each_pair's_order": {"agree": 3, "disagree": 0, "too_close_to_tell": 3}, "mean_difference": -0.02, "mean_absolute_difference_as_percent_of_the_mean_size": 10.3, "mean_absolute_difference_in_changes_between_members_as_percent_of_their_mean_size": 18.4}, "PBEsol against r²SCAN": {"on_each_member's_sign": {"agree": 3, "disagree": 0, "too_close_to_tell": 1}, "on_each_pair's_order": {"agree": 3, "disagree": 0, "too_close_to_tell": 3}, "mean_difference": -0.01, "mean_absolute_difference_as_percent_of_the_mean_size": 5.1, "mean_absolute_difference_in_changes_between_members_as_percent_of_their_mean_size": 13.2}}}]}